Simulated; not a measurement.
{"formula": "Cu3WO6", "space_group": "Pa-3", "property": "lattice thermal conductivity", "of": {"temperature_K": 300}, "method": {"name": "the phonons' Boltzmann equation with three-phonon, four-phonon and isotope scattering but none by spins, and wave-like tunnelling between branches, on forces from r²SCAN", "program": "The DFT code, phono3py 4.13 and FourPhonon 1.3, with our own scripts for the force constants", "known_error": "In our test of r²SCAN near 300 K on 7 crystals with such strongly damped phonons, it was typically a factor of 1.4 from the measured value, and mostly too low. None of those was a metal or a magnet, or held hydrogen."}, "notes": ["The conductivity is a mean over directions, for the perfect lattice as it is at 0 K, whether or not that survives to this temperature.", "The force constants were fitted to the forces in 18 randomly displaced supercells, with Born charges found by perturbation theory with PBEsol+U, on the crystal as relaxed in that, with a U of 7 eV on Cu and 6.2 eV on W.", "The forces are those of the antiferromagnetic state that was calculated, at 0 K. Heat that the spins carry is left out, and so is their scattering of phonons. That scattering would lower the lattice's part, above all where the spins are disordered. In our test at 300 K, MnF₂, MnO and MnTe, and NiO and Fe₂O₃ with a U, came out at 0.7 to 1.4 times their measured conductivities, but Cr₂O₃ at 3.4 times.", "The strongest bonds set the cubic forces' share, which says little of a loosely held atom.", "The carriers' medians are weighted by the heat that each mode carries, and that of the free path needn't be the product of the other two. These medians follow whichever modes still carry the heat, so more scattering can raise them.", "Branches are counted from the lowest at each wavevector.", "The phonons' mesh has 125 wavevectors, and a listed mode's share of the heat is that of all its equivalent wavevectors together. The modes nearest Γ also stand for the longer waves that the mesh misses, so their shares, and those of the lowest frequencies, depend on the mesh. The four-phonon rates are sampled at random, so the lifetime and share of a mode that is scattered mostly that way can be far off.", "Tunnelling between branches is in the conductivity, and is left out of the shares of the heat and of the medians.", "The grains' walls are taken to scatter every phonon.", "The heat capacity and the diffusivity too are the vibrations' alone.", "Wavevectors q are in the reciprocal axes of the conventional cell.", "The values leave out spin–orbit coupling.", "The remaining notes are on the crystal's structure and ground state.", "r²SCAN can choose the wrong magnetic order, or give one to a crystal that really has none."], "caution": "Some of these results are doubtful; see the notes after them.", "values": {"conductivity_W_per_m_K": 1.4, "isotopically_pure_conductivity_W_per_m_K": 1.4, "conductivity_in_100_nm_grains_W_per_m_K": 1.0, "frequency_below_which_heat_is_carried_in_100_nm_grains_cm-1": {"50%": 34, "90%": 140}, "percent_of_heat_by_the_lowest_three_branches_in_100_nm_grains": 67, "lattice_thermal_diffusivity_mm2_per_s": 0.51, "isochoric_heat_capacity_MJ_per_m3_K": 2.74, "heat_carriers": {"median_free_path_nm": 48, "median_speed_km_per_s": 2.8, "median_lifetime_ps": 17, "percent_of_heat_capacity_that_carries_half_the_heat": 0.1}, "frequency_below_which_heat_is_carried_cm-1": {"50%": 27, "90%": 90}, "percent_of_heat_by_frequency_cm-1": {"0 to 40": 76, "40 to 60": 6, "60 to 80": 4, "80 to 100": 6, "100 to 120": 1, "120 to 140": 1, "140 to 160": 1, "160 to 180": 1, "over 180": 5}, "percent_of_heat_by_branch": {"1": 30, "2": 45, "3": 6, "4": 0, "5": 0, "6": 1, "7 to 240": 18}, "modes_that_carry_the_most_heat": [{"branch": 2, "at": "q = (1/5, 0, 0)", "equivalent_wavevectors": 6, "frequency_cm-1": 21, "speed_km_per_s": 3.0, "lifetime_ps": 57, "percent_of_heat": 22.4}, {"branch": 1, "at": "q = (1/5, 0, 0)", "equivalent_wavevectors": 6, "frequency_cm-1": 20, "speed_km_per_s": 2.9, "lifetime_ps": 51, "percent_of_heat": 19.0}, {"branch": 2, "at": "q = (1/5, 1/5, 0)", "equivalent_wavevectors": 12, "frequency_cm-1": 29, "speed_km_per_s": 2.9, "lifetime_ps": 25, "percent_of_heat": 15.4}, {"branch": 1, "at": "q = (1/5, 1/5, 0)", "equivalent_wavevectors": 12, "frequency_cm-1": 27, "speed_km_per_s": 2.7, "lifetime_ps": 11, "percent_of_heat": 6.2}, {"branch": 3, "at": "q = (1/5, 0, 0)", "equivalent_wavevectors": 6, "frequency_cm-1": 37, "speed_km_per_s": 5.1, "lifetime_ps": 5.0, "percent_of_heat": 5.7}, {"branch": 2, "at": "q = (2/5, 0, 0)", "equivalent_wavevectors": 6, "frequency_cm-1": 40, "speed_km_per_s": 2.6, "lifetime_ps": 11, "percent_of_heat": 2.4}, {"branch": 2, "at": "q = (1/5, 1/5, 1/5)", "equivalent_wavevectors": 8, "frequency_cm-1": 33, "speed_km_per_s": 2.5, "lifetime_ps": 7.6, "percent_of_heat": 2.1}, {"branch": 1, "at": "q = (1/5, 1/5, 1/5)", "equivalent_wavevectors": 8, "frequency_cm-1": 33, "speed_km_per_s": 2.5, "lifetime_ps": 7.6, "percent_of_heat": 2.1}], "heat_capacity_weighted_anharmonic_linewidth_percent_of_frequency": 7.2, "cubic_forces_at_classical_thermal_displacements_percent_of_harmonic": 17, "four_phonon_percent_of_heat_carrying_phonons_scattering": 20, "tunnelling_percent_of_conductivity": 37}, "structure": {"cell": {"a": 9.777}, "sites": [["Cu", "24d", 0.0969, 0.2481, 0.8602], ["W", "8c", 0.384, 0.384, 0.384], ["O", "24d", 0.0385, 0.1951, 0.5552], ["O", "24d", 0.09, 0.7193, 0.6965]], "relaxed_in": "r²SCAN", "starting_structure": "a measured one from the Crystallography Open Database"}, "ground_state": {"method": "r²SCAN", "program": "dft", "energy_above_hull_meV_per_atom": 32, "magnetic_order": "antiferromagnetic"}, "notes_on_the_results": {"notes": ["The conductivity would be 20% higher without four-phonon scattering, and unchanged in the relaxation-time approximation.", "Our own correction for the longest sound waves, which phono3py's mesh samples poorly, gives 18% of the conductivity.", "Tunnelling isn't calculated again for the mean values without four-phonon scattering, with one isotope of each element and in grains, but is held at 0.52 W/(m K).", "By the fitted force constants, the lowest optical mode at Γ is 50 cm⁻¹, with 88% of its kinetic energy on Cu; and the lowest mode of the waves that double the cell, at X, is 44 cm⁻¹, moving the atoms mostly across the wavevector, with 65% of its kinetic energy on Cu, 25% on W and 10% on O.", "At 300 K its phonons are strongly damped. Heat then also shifts their frequencies, which is left out, and can change the value by a third or more.", "A separate calculation of its harmonic spectrum, by frozen waves, found no imaginary mode at its own wavevectors.", "The remaining notes are on the crystal's structure and ground state.", "Without a U, the gap in r²SCAN of a compound with moments on an open d shell can be several times too narrow."]}, "run_times": {"this_property": ["Drawing of randomly displaced supercells: 6 s on 4 vCPUs (Intel Xeon).", "r²SCAN single point, 22 runs (spin-polarised): from 2.7 min (320 atoms, 2 k-points) to 12 min (400 atoms, 4 k-points) on 16 vCPUs (AMD EPYC), summing to 2.2 h.", "PBEsol+U single point, 3 runs (80 atoms, spin-polarised): from 40 s (3×3×3 k-mesh) to 1.7 min (54 k-points) on 16 vCPUs (AMD EPYC), summing to 3.1 min.", "PBEsol+U search for the lowest filling of the orbitals (80 atoms, 4 k-points, spin-polarised, light settings): 2.9 min on 4 vCPUs (AMD EPYC).", "PBEsol+U relaxation (80 atoms, 3×3×3 k-mesh, spin-polarised, 7 steps): 99 s on 16 vCPUs (AMD EPYC).", "PBEsol+U single point with band energies, 2 runs (80 atoms, 54 k-points, spin-polarised): 2.1 min (bands at 15 k-points) and 2.5 min (bands at 20 k-points) on 16 vCPUs (AMD EPYC).", "PBEsol+U DFPT permittivity and Born charges with their ground state (80 atoms, 3×3×3 k-mesh, 4×4×4 k-mesh for the field's response in a reduced basis, spin-polarised): 16 min on 32 vCPUs (AMD EPYC).", "phono3py and FourPhonon, phonon Boltzmann transport with three-phonon scattering and randomly sampled four-phonon processes, after a fit of force constants to given forces (80 atoms, 125 three-phonon q-points): 12 min on 32 vCPUs (Intel Xeon).", "Together these used 52 vCPU-hours."]}}